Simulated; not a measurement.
{"formula": "Ba3Cr2ZrO9", "space_group": "C2", "property": "band gap", "method": {"name": "HSE06, without phonons or spin–orbit coupling", "program": "dft", "known_error": "In our tests on 44 magnetic insulators of 3d metals, HSE06 missed the measured gap, mostly an edge of absorption, by 0.7 eV on average, and was usually too wide."}, "notes": ["Whether the gap is direct is judged in the zone of the magnetic cell, which is twice as large as the crystal's primitive cell and folds its bands.", "The remaining notes are on the crystal's structure and ground state.", "r²SCAN+U can choose the wrong magnetic order, or give one to a crystal that really has none.", "With a U, an order of the d orbitals can distort a crystal far more than it really does."], "structure": {"cell": {"a": 9.778, "b": 5.708, "c": 6.96, "beta": 90.84}, "sites": [["Ba", "2a", 0, 0, 0], ["Ba", "4c", 0.1672, 0.4998, 0.6738], ["Cr", "4c", 0.1652, 0.4937, 0.1616], ["Zr", "2b", 0, 0.9998, 0.5], ["O", "2a", 0, 0.5063, 0], ["O", "4c", 0.0844, 0.2565, 0.3252], ["O", "4c", 0.0855, 0.7391, 0.3239], ["O", "4c", 0.177, 0.0025, 0.676], ["O", "4c", 0.2454, 0.2657, 0.0071]], "relaxed_in": "r²SCAN+U (U = 1 eV on Cr)", "starting_structure": "a calculated one from the Alexandria database"}, "values": {"band_gap_eV": 2.3, "gap_type": "indirect, but nearly direct", "least_direct_gap_eV": 2.33, "sizes_of_the_largest_moments_within_atomic_spheres_μB": {"Cr": 1.68}}, "ground_state": {"method": "r²SCAN+U", "program": "dft", "energy_above_hull_meV_per_atom": 67, "band_gap_eV": 0.74, "magnetic_order": "antiferromagnetic"}, "notes_on_the_results": {"notes": ["The remaining notes are on the crystal's structure and ground state.", "The crystal's relaxation began in space group P-3m1 with 15 atoms in the primitive cell, and didn't keep that symmetry."]}, "run_times": {"this_property": ["HSE06 single point with band energies (30 atoms, 30 k-points, bands at 6 k-points, spin-polarised): 3.3 min on 16 vCPUs (AMD EPYC)."]}}